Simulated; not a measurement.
{"formula": "La6TaO12", "space_group": "R-3", "property": "Bader charges", "method": {"name": "r²SCAN, with Bader's analysis of the density", "program": "our DFT code", "known_error": "In our tests on over 100 crystals, our DFT code's and VASP's mean charges of an element differed by 0.01 e in the median, and by about 0.3 e at most, in perchlorates, where our DFT code's match a calculation with all the electrons."}, "notes": ["Sites are numbered by element in the order of the structure's list, and are given only where an element's atoms differ by 0.05 e or more.", "A Bader charge is not an oxidation state: in a salt it's usually smaller, and in an alloy it also counts how the atoms share the space.", "Our own script averages the atoms' charges, and gives any maximum of the density on a bond between two like atoms of a non-metal or metalloid to those atoms.", "Electrons between the atoms, as in an electride, count as an atom's unless the density has a maximum there.", "The values leave out spin–orbit coupling.", "The remaining notes are on the crystal's structure and ground state.", "Without a U, r²SCAN can turn an insulating oxide or halide with moments into a metal.", "r²SCAN can give a metal moments that are too large, or that the real one lacks, and can choose the wrong order."], "values": {"mean_charges_e": {"La": 2.14, "Ta": 3.01, "O": -1.32}, "charges_of_unlike_sites_e": {"O1": -1.29, "O2": -1.35}, "mean_basin_volumes_Å3": {"La": 18.7, "Ta": 9.4, "O": 15.3}}, "structure": {"cell": {"a": 10.331, "c": 9.914}, "sites": [["La", "18f", 0.0526, 0.2601, 0.6536], ["Ta", "3a", 0, 0, 0], ["O", "18f", 0.039, 0.2275, 0.404], ["O", "18f", 0.0408, 0.1833, 0.8934]], "relaxed_in": "r²SCAN", "starting_structure": "a calculated one from the Alexandria database"}, "ground_state": {"method": "r²SCAN", "program": "our DFT code", "energy_above_hull_meV_per_atom": 50, "magnetic_order": "ferromagnetic"}, "notes_on_the_results": {"notes": ["The remaining notes are on the crystal's structure and ground state.", "The ground state's Fermi level lies less than 0.1 eV below a gap of about 4.3 eV, with 1 hole between them for every 19 atoms."]}, "run_times": {"this_property": ["Our DFT code, r²SCAN single point with Bader charges (19 atoms, 320 k-points, spin-polarised): 87 s on 16 vCPUs (AMD EPYC)."]}}